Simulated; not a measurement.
{"formula": "NpCl2F", "space_group": "Cm", "property": "refractive index and optical absorption", "method": {"name": "r²SCAN+rVV10 by independent particles, moved to HSE06's gap, without excitons, local fields, phonons or spin–orbit coupling", "program": "dft", "known_error": "We have no test on magnets, and in our tests on 54 other crystals with direct gaps over 1.2 eV, it missed the refractive index measured below the gap by 3% on average."}, "notes": ["Spin–orbit coupling, which is left out, splits a partly filled f shell, and may change the gap and this spectrum markedly.", "The onsets share the error of HSE06's gap. We have no test on such magnets, and in our tests on four magnetic dioxides of actinides HSE06 missed the measured gap by 0.3 eV on average.", "Coordinates of k are in the reciprocal axes of the conventional cell.", "The remaining notes are on the crystal's structure and ground state.", "A partly filled 5f shell has several states in r²SCAN, and a calculation can end in one that is up to 0.1 eV per atom above the lowest, with another gap and another ranking of the magnetic orders. An order of the 5f electrons can distort a crystal far more here than it really does: in our tests it strained a cubic one by 3.5%.", "The ground state's moments on neptunium are the spins alone, without the orbital moments that spin–orbit coupling brings. The real moments on neptunium, and their order, may be quite different, or they may vanish.", "r²SCAN puts the filled 5f levels of neptunium too high and the empty ones too low, so the real gap may be much wider than r²SCAN's, as it was by 1.5 to 2 eV in our tests of three dioxides.", "With spin–orbit coupling a gap in r²SCAN+rVV10 is usually too narrow, so it needn't be nearer the real one than the gap without.", "r²SCAN+rVV10 can choose the wrong magnetic order, or give one to a crystal that really has none."], "caution": "The crystal's structure or ground state is in some doubt; see the notes after the results.", "values": {"refractive_index_at_long_wavelengths": 1.81, "electronic_permittivity": 3.29, "refractive_index_at_589_nm": 1.84, "refractive_index_at_589_nm_by_polarisation": {"perpendicular to the bc plane": 1.81, "along b": 1.86, "along c": 1.86}, "birefringence_at_long_wavelengths": 0.051, "birefringence_at_589_nm": 0.056, "abbe_number": 33, "onset_of_direct_absorption_at_1_per_μm_eV": 3.62, "onset_above_band_gap_eV": 0.07, "onset_of_direct_absorption_at_10_per_μm_eV": 5.87, "direct_absorption_at_589_nm_per_μm": 0, "efficiency_of_an_ideal_solar_cell_0.5_μm_thick_by_direct_absorption_percent": 0.8}, "structure": {"cell": {"a": 12.883, "b": 4.112, "c": 14.155, "beta": 98.75}, "sites": [["Np", "2a", 0, 0, 0], ["Np", "2a", 0.0327, 0, 0.5038], ["Np", "2a", 0.4967, 0, 0.2505], ["Np", "2a", 0.5341, 0, 0.755], ["Cl", "2a", 0.1377, 0, 0.1842], ["Cl", "2a", 0.1703, 0, 0.6924], ["Cl", "2a", 0.3752, 0, 0.8871], ["Cl", "2a", 0.3825, 0, 0.4129], ["Cl", "2a", 0.6508, 0, 0.9491], ["Cl", "2a", 0.657, 0, 0.4252], ["Cl", "2a", 0.8616, 0, 0.1497], ["Cl", "2a", 0.8942, 0, 0.6487], ["F", "2a", 0.0066, 0, 0.3348], ["F", "2a", 0.0246, 0, 0.8372], ["F", "2a", 0.4966, 0, 0.0827], ["F", "2a", 0.5367, 0, 0.5881]], "relaxed_in": "r²SCAN+rVV10", "starting_structure": "a calculated one from the Alexandria database"}, "ground_state": {"method": "r²SCAN+rVV10", "program": "dft", "energy_above_hull_meV_per_atom": 44, "magnetic_order": "ferromagnetic", "kind_of_order_is_decided_in_this_method": false}, "notes_on_the_results": {"notes": ["Every transition is moved up by 1.71 eV, which makes the least direct gap 3.58 eV, as in HSE06. The band gap in HSE06 is 3.55 eV, and without phonons nothing is absorbed between the two.", "The transition across r²SCAN+rVV10's least direct gap, at the zone-boundary point k = (1, 0, 0), is forbidden or nearly so: its Kane energy 2|p|²/m is under 0.01 eV. No transition at that point up to 3.0 eV higher has a mean Kane energy of 1 eV.", "The polarisations' onsets lie close together: their spread, from where one reaches 1 per μm to where all do, is 0.01 eV.", "Up to 11 eV, the mean ε₂, smoothed by 0.1 eV, has peaks of 0.64 at 3.8 eV, 2.2 at 7.6 eV and 5.3 at 10.4 eV.", "In a magnet one shift for all transitions is crude, and those within an ion's own shell, which colour many such crystals, are missing. Local fields would lower the index and the absorption most for light polarised perpendicular to its layers. In our tests on four layered semiconductors, that index less the one within the layers was 0.2 to 0.6 too high, so a large birefringence may be half the real one, and a small one many times too small or of the wrong sign. With Np, spin–orbit coupling could lower the edge by anything from almost nothing to about 1.2 eV, and no value from this spectrum is corrected for that. If p, d or f levels of Np form a band edge, spin–orbit coupling mixes them, which can brighten a weak or forbidden transition, though not one that parity forbids. r²SCAN+rVV10 misplaces the f levels of Np, so the transitions from or to them are unreliable.", "The remaining notes are on the crystal's structure and ground state.", "The crystal's relaxation began in space group R3m with 4 atoms in the primitive cell, and didn't keep that symmetry.", "The magnetic order is undecided, since an order that lay near or below parallel spins in rougher runs has no final run on this structure."]}, "run_times": {"this_property": ["HSE06 single point with band energies, 2 runs (16 atoms, 25 k-points, bands at 8 k-points, spin-polarised): 10 to 14 min each on 16 vCPUs (Intel Xeon).", "PBEsol+U single point, 2 runs (16 atoms, 12 k-points, spin-polarised): 41 to 65 s each on 4 vCPUs (Intel Xeon).", "PBEsol+U search for the lowest filling of the orbitals (16 atoms, 12 k-points, spin-polarised, light settings): 60 s on 4 vCPUs (Intel Xeon).", "r²SCAN+rVV10 single point with independent-particle optics, 2 runs (16 atoms, 108 k-points, spin-polarised): 4.0 min (1 k-point for the optics, 76 empty bands) and 11 min (117 empty bands, k·p interpolation between the k-points) on 16 vCPUs.", "Together these used 11 vCPU-hours."]}}